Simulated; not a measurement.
{"material": "Ru₂B₃ on GaAs(110)", "family": "metallic compounds on III–V and II–VI semiconductors", "design": {"semiconductor": "GaAs", "face": "(110)", "contact": "Ru2B3"}, "name": "Ru₂B₃ on GaAs(110)", "semiconductor": "GaAs", "semiconductor_face": "(110)", "contact": "Ru2B3", "contact_structure": "relaxed from COD 1510952", "contact_space_group": "P6_3/mmc", "spin": "none, so any magnetic order is left out", "terminating_element": null, "segregated_element": null, "method": "Periodic cells of alternating semiconductor and contact, each with two interfaces and its own orientation of the contact, which takes the strain. The learned potential PET-MAD chose each cell's endings and arrangement. Our DFT code then relaxed all but the semiconductor's middle in r²SCAN (PAW, 480 eV). A barrier joins r²SCAN's Fermi level to the bulk's HSE06 band edges through the electrostatic potential in that middle, with spin–orbit coupling in the valence edge. It and the interface energy are means of the cell's two interfaces. The interface energy is against the bulk semiconductor and the strained contact, whose strain energy is the learned potential's, at the chemical potentials given, which are in the middle of any range that is left free, and against the pure element for any added atoms. That with no reservoir has each cell at the potentials that favour it least, of those that the two crystals allow. A relaxation has settled once its forces are under 0.12 eV/Å and the next step promises under 0.03 eV, or once they are under 0.35 eV/Å and two steps have gained under 0.03 eV.", "check_against_measurements": {"summary": "This method failed its comparison with measurements on such contacts. Against 47 published barriers of cleanly laid contacts on III–V crystals, nearly all pure metals and two on an antimony-covered face, it was 0.30 eV off (root mean square), and 0.19 eV too low on average. The difference between two contacts on one crystal was 0.22 eV off, which is worse than the 0.17 eV of predicting none, though the difference between two semiconductors under one metal did beat that. These compounds, the ordered alloys and interface energies are unchecked. So these values are this method's, and aren't known to be a real contact's.", "properties": {}}, "notes": ["with one cell, the barrier is that of the arrangement found, and another search could give a different one", "arsenic's chemical potential is against its layers as r²SCAN relaxed them, which lie much further apart than in grey arsenic", "every interface is clean and at 0 K; the search lets the outer 3 to 4 Å of each crystal mix, which for a reactive metal can take up most or all of the contact, as that may be only 11 Å thick", "the search is short and can miss the lowest arrangement, and the barriers have no image lowering or band bending", "the k-mesh is shifted to leave out the zone's centre, so states at a band's very edge aren't sampled; a negative barrier means that the Fermi level lies in the band, and its size is rough", "VASP supplied the band edges' small steps from the k-mesh to the true extrema, and the spin–orbit shift"], "electron_barrier_eV": 0.47, "hole_barrier_eV": 0.76, "hse06_band_gap_eV": 1.23, "interface_energy_J_per_m2": 1.14, "interface_energy_with_no_reservoir_J_per_m2": 1.48, "values_are": "means over the cells", "cells_without_a_result": 0, "barrier_standard_error_eV": 0.14, "barrier_standard_error_is": "from the 0.14 eV by which such a contact's cells usually scatter", "chemical_potentials_against_the_elements_eV": {"Ga": -0.45, "As": -0.45, "Ru": -0.45, "B": -0.3}, "cells": [{"contact_face": "(0001)", "contact_strains_percent": [-0.5, -2.5], "area_angstrom2": 113.7, "formula": "As66B176Ga66Ru128", "electron_barrier_eV": 0.47, "hole_barrier_eV": 0.76, "interface_energy_J_per_m2": 1.14, "rough_electron_barriers_at_the_semiconductors_upper_and_lower_faces_from_the_field_in_its_middle_eV": [0.59, 0.35], "k_mesh": [6, 2, 1], "largest_force_eV_per_angstrom": 0.027, "relaxation_settled": true, "thickest_mixed_layer_angstrom": 0.0, "contact_atoms": 304, "contact_atoms_over_3.6_angstrom_from_the_semiconductors": 260, "structure_from_the_learned_potential": {"lattice_angstrom": [[0.0, 5.671, 0.0], [-20.049, 0.0, 0.0], [4.094, -1.273, 51.452]], "species": ["B", "B", "B", "B", "B", "B", "B", "B", "B", "B", "B", "B", "B", "B", "B", "B", "B", "B", "B", "B", "B", "B", "B", "B", "B", "B", "B", "B", "B", "B", "B", "B", "Ru", "Ru", "Ru", "Ru", "Ru", "Ru", "Ru", "Ru", "Ru", "Ru", "Ru", "Ru", "Ru", "Ru", "Ru", "Ru", "As", "As", "As", "Ga", "Ga", "As", "Ga", "Ga", "As", "Ga", "As", "As", "As", "Ga", "As", "As", "As", "Ga", "Ga", "Ga", "Ga", "Ga", "Ga", "Ga", "Ga", "Ga", "As", "As", "As", "As", "As", "Ga", "As", "Ga", "As", "Ga", "As", "Ga", "As", "Ga", "As", "Ga", "As", "Ga", "As", "Ga", "As", "Ga", "As", "Ga", "As", "Ga", "As", "Ga", "As", "Ga", "As", "Ga", "As", "Ga", "As", "Ga", "As", "Ga", "As", "Ga", "As", "Ga", "As", "Ga", "As", "Ga", "As", "Ga", "As", "Ga", "As", "Ga", "As", "Ga", "As", "Ga", "As", "Ga", "As", "Ga", "As", "Ga", "As", "Ga", "As", "Ga", "As", "Ga", "As", "Ga", "As", "Ga", "As", "Ga", "As", "As", "As", "As", "As", "As", "Ga", "Ga", "Ga", "Ga", "Ga", "Ga", "Ga", "Ga", "As", "As", "Ga", "As", "Ga", "As", "As", "As", "As", "Ga", "Ga", "Ga", "Ga", "As", "Ga", "Ga", "As", "As", "Ru", "Ru", "Ru", "Ru", "Ru", "Ru", "Ru", "Ru", "Ru", "Ru", "Ru", "Ru", "Ru", "Ru", "Ru", "Ru", "B", "B", "B", "B", "B", "B", "B", "B", "B", "B", "B", "B", "B", "B", "B", "B", "B", "B", "B", "B", "B", "B", "B", "B", "B", "B", "B", "B", "B", "B", "B", "B", "Ru", "Ru", "Ru", "Ru", "Ru", "Ru", "Ru", "Ru", "Ru", "Ru", "Ru", "Ru", "Ru", "Ru", "Ru", "Ru", "B", "B", "B", "B", "B", "B", "B", "B", "B", "B", "B", "B", "B", "B", "B", "B", "Ru", "Ru", "Ru", "Ru", "Ru", "Ru", "Ru", "Ru", "Ru", "Ru", "Ru", "Ru", "Ru", "Ru", "Ru", "Ru", "B", "B", "B", "B", "B", "B", "B", "B", "B", "B", "B", "B", "B", "B", "B", "B", "B", "B", "B", "B", "B", "B", "B", "B", "B", "B", "B", "B", "B", "B", "B", "B", "Ru", "Ru", "Ru", "Ru", "Ru", "Ru", "Ru", "Ru", "Ru", "Ru", "Ru", "Ru", "Ru", "Ru", "Ru", "Ru", "B", "B", "B", "B", "B", "B", "B", "B", "B", "B", "B", "B", "B", "B", "B", "B", "Ru", "Ru", "Ru", "Ru", "Ru", "Ru", "Ru", "Ru", "Ru", "Ru", "Ru", "Ru", "Ru", "Ru", "Ru", "Ru", "B", "B", "B", "B", "B", "B", "B", "B", "B", "B", "B", "B", "B", "B", "B", "B", "B", "B", "B", "B", "B", "B", "B", "B", "B", "B", "B", "B", "B", "B", "B", "B", "Ru", "Ru", "Ru", "Ru", "Ru", "Ru", "Ru", "Ru", "Ru", "Ru", "Ru", "Ru", "Ru", "Ru", "Ru", "Ru", "B", "B", "B", "B", "B", "B", "B", "B", "B", "B", "B", "B", "B", "B", "B", "B", "Ru", "Ru", "Ru", "Ru", "Ru", "Ru", "Ru", "Ru", "Ru", "Ru", "Ru", "Ru", "Ru", "Ru", "Ru", "Ru"], "cartesian_positions_angstrom": [[-12.202, 4.184, -16.443], [-12.208, 1.341, -16.434], [-2.163, 4.167, -16.429], [-17.219, 4.144, -16.429], [-7.175, 4.152, -16.433], [-9.697, 2.766, -16.428], [-14.72, 2.757, -16.428], [-4.692, 5.603, -16.429], [-14.705, 5.606, -16.424], [-4.686, 2.734, -16.43], [-7.195, 1.329, -16.426], [-17.227, 1.334, -16.414], [-19.719, 5.591, -16.414], [-19.724, 2.732, -16.411], [-2.186, 1.317, -16.413], [-9.696, 5.605, -16.413], [-3.835, 4.175, -15.663], [-16.365, 5.572, -15.65], [-13.85, 4.185, -15.652], [-8.828, 4.176, -15.64], [-11.367, 2.761, -15.64], [-18.866, 4.162, -15.631], [-11.36, 5.606, -15.636], [-6.325, 5.576, -15.63], [-6.34, 2.727, -15.631], [-13.859, 1.356, -15.622], [-1.317, 5.586, -15.62], [-1.345, 2.736, -15.618], [-3.849, 1.325, -15.615], [-8.863, 1.366, -15.608], [-16.355, 2.733, -15.606], [-18.887, 1.31, -15.59], [-2.219, 4.179, -14.313], [-2.184, 1.328, -14.303], [-4.655, 5.543, -14.304], [-19.728, 2.771, -14.301], [-19.733, 5.523, -14.297], [-9.749, 2.808, -14.3], [-4.679, 2.783, -14.303], [-12.173, 1.348, -14.29], [-17.209, 4.157, -14.289], [-14.655, 2.807, -14.282], [-7.193, 4.164, -14.283], [-12.162, 4.191, -14.28], [-7.219, 1.269, -14.276], [-17.204, 1.295, -14.266], [-14.703, 5.592, -14.24], [-9.681, 5.568, -14.234], [-16.446, 5.484, -12.415], [-7.875, 5.456, -12.369], [-13.76, 4.22, -12.301], [-6.27, 2.561, -12.286], [-13.656, 1.577, -12.269], [-3.92, 4.29, -12.235], [-10.708, 1.682, -12.206], [-18.025, 2.614, -12.208], [-10.761, 4.3, -12.217], [-1.754, 2.721, -12.136], [-19.93, 4.346, -12.05], [-2.002, 1.412, -10.091], [-5.988, 1.54, -10.027], [-4.033, 5.669, -10.135], [-18.066, 1.549, -9.963], [-13.934, 1.208, -9.903], [-10.098, 1.326, -9.873], [-20.016, 5.715, -9.984], [-16.098, 5.775, -9.948], [-11.941, 5.384, -10.036], [-7.991, 5.813, -9.922], [-2.023, 2.825, -8.039], [-14.039, 2.804, -8.03], [-5.958, 2.876, -7.987], [-10.015, 2.848, -7.985], [-18.087, 2.891, -7.954], [-3.99, 4.301, -8.068], [-16.053, 4.226, -8.052], [-7.992, 4.239, -8.049], [-0.032, 4.27, -8.014], [-12.034, 4.156, -7.969], [-12.029, 0.0, -6.015], [-14.034, 1.418, -6.015], [-8.019, 0.0, -6.015], [-10.024, 1.418, -6.015], [-4.01, 0.0, -6.015], [-6.015, 1.418, -6.015], [0.0, 0.0, -6.015], [-2.005, 1.418, -6.015], [-16.039, 0.0, -6.015], [-18.044, 1.418, -6.015], [-10.024, 2.835, -4.01], [-12.029, 4.253, -4.01], [-6.015, 2.835, -4.01], [-8.019, 4.253, -4.01], [-2.005, 2.835, -4.01], [-4.01, 4.253, -4.01], [-18.044, 2.835, -4.01], [0.0, 4.253, -4.01], [-14.034, 2.835, -4.01], [-16.039, 4.253, -4.01], [-8.019, 0.0, -2.005], [-10.024, 1.418, -2.005], [-4.01, 0.0, -2.005], [-6.015, 1.418, -2.005], [0.0, 0.0, -2.005], [-2.005, 1.418, -2.005], [-16.039, 0.0, -2.005], [-18.044, 1.418, -2.005], [-12.029, 0.0, -2.005], [-14.034, 1.418, -2.005], [-6.015, 2.835, 0.0], [-8.019, 4.253, 0.0], [-2.005, 2.835, 0.0], [-4.01, 4.253, 0.0], [-18.044, 2.835, 0.0], [0.0, 4.253, 0.0], [-14.034, 2.835, 0.0], [-16.039, 4.253, 0.0], [-10.024, 2.835, 0.0], [-12.029, 4.253, 0.0], [-4.01, 0.0, 2.005], [-6.015, 1.418, 2.005], [0.0, 0.0, 2.005], [-2.005, 1.418, 2.005], [-16.039, 0.0, 2.005], [-18.044, 1.418, 2.005], [-12.029, 0.0, 2.005], [-14.034, 1.418, 2.005], [-8.019, 0.0, 2.005], [-10.024, 1.418, 2.005], [-2.005, 2.835, 4.01], [-4.01, 4.253, 4.01], [-18.044, 2.835, 4.01], [0.0, 4.253, 4.01], [-14.034, 2.835, 4.01], [-16.039, 4.253, 4.01], [-10.024, 2.835, 4.01], [-12.029, 4.253, 4.01], [-6.015, 2.835, 4.01], [-8.019, 4.253, 4.01], [0.0, 0.0, 6.015], [-2.005, 1.418, 6.015], [-16.039, 0.0, 6.015], [-18.044, 1.418, 6.015], [-12.029, 0.0, 6.015], [-14.034, 1.418, 6.015], [-8.019, 0.0, 6.015], [-10.024, 1.418, 6.015], [-4.01, 0.0, 6.015], [-6.015, 1.418, 6.015], [-15.992, 4.219, 7.98], [-4.074, 4.226, 8.014], [-0.002, 4.268, 8.034], [-8.034, 4.243, 8.032], [-11.995, 4.226, 8.036], [-18.022, 2.917, 7.933], [-2.047, 2.881, 8.012], [-13.99, 2.829, 8.012], [-6.046, 2.799, 8.036], [-10.022, 2.8, 8.04], [-16.085, 5.668, 9.91], [-19.976, 5.78, 9.939], [-8.048, 5.748, 9.969], [-17.94, 1.526, 9.878], [-2.061, 1.338, 9.935], [-4.028, 5.564, 10.044], [-14.022, 1.299, 9.951], [-12.041, 5.559, 10.082], [-6.002, 1.427, 10.099], [-10.092, 1.434, 10.111], [-8.081, 4.466, 12.071], [-16.775, 4.812, 12.154], [-17.071, 2.253, 12.129], [-6.27, 2.744, 12.183], [-9.885, 2.748, 12.211], [-19.78, 5.503, 12.316], [-3.961, 4.4, 12.315], [-2.375, 1.61, 12.334], [-14.079, 1.735, 12.325], [-19.83, 2.867, 12.376], [-12.257, 4.447, 12.351], [-15.658, 1.487, 14.291], [-18.078, 5.693, 14.313], [-0.584, 1.457, 14.316], [-3.114, 2.945, 14.312], [-13.118, 2.955, 14.3], [-3.124, 5.698, 14.315], [-13.111, 5.728, 14.304], [-10.658, 4.314, 14.313], [-15.675, 4.326, 14.336], [-8.097, 2.906, 14.32], [-5.556, 4.296, 14.328], [-10.613, 1.471, 14.318], [-8.108, 5.664, 14.324], [-0.554, 4.246, 14.357], [-18.176, 2.885, 14.355], [-5.616, 1.469, 14.332], [-7.279, 1.449, 15.619], [-14.794, 2.897, 15.628], [-14.789, 5.725, 15.636], [-2.264, 1.476, 15.653], [-12.287, 1.493, 15.631], [-9.761, 5.724, 15.633], [-9.775, 2.881, 15.633], [-19.775, 5.701, 15.669], [-17.303, 1.468, 15.66], [-2.23, 4.316, 15.672], [-4.761, 2.873, 15.657], [-7.244, 4.308, 15.654], [-4.757, 5.73, 15.669], [-17.288, 4.285, 15.684], [-12.267, 4.333, 15.68], [-19.795, 2.861, 15.718], [-10.624, 1.463, 16.429], [-8.11, 2.876, 16.432], [-5.619, 1.459, 16.442], [-15.631, 1.471, 16.443], [-8.115, 5.729, 16.436], [-18.132, 5.72, 16.462], [-13.135, 2.898, 16.44], [-3.097, 2.888, 16.459], [-13.14, 5.753, 16.446], [-3.097, 5.732, 16.463], [-15.618, 4.306, 16.46], [-10.597, 4.309, 16.445], [-5.61, 4.302, 16.454], [-0.605, 1.441, 16.48], [-0.596, 4.306, 16.493], [-18.126, 2.88, 16.493], [-14.789, 5.726, 17.872], [-14.787, 2.886, 17.868], [-12.282, 4.314, 17.862], [-9.778, 5.724, 17.863], [-12.285, 1.479, 17.862], [-9.777, 2.882, 17.854], [-7.276, 4.302, 17.862], [-4.77, 5.719, 17.874], [-7.274, 1.467, 17.861], [-4.771, 2.881, 17.866], [-2.264, 4.305, 17.887], [-19.798, 5.715, 17.892], [-2.263, 1.468, 17.884], [-19.804, 2.876, 17.895], [-17.29, 4.302, 17.886], [-17.291, 1.463, 17.884], [-13.117, 5.731, 19.281], [-13.117, 2.894, 19.28], [-10.612, 4.307, 19.277], [-8.109, 5.724, 19.278], [-10.614, 1.472, 19.278], [-8.11, 2.887, 19.277], [-5.606, 4.303, 19.284], [-3.101, 5.723, 19.295], [-5.606, 1.469, 19.285], [-3.102, 2.889, 19.294], [-0.592, 4.302, 19.304], [-18.128, 5.721, 19.302], [-0.593, 1.465, 19.304], [-18.129, 2.886, 19.302], [-15.62, 4.306, 19.29], [-15.621, 1.472, 19.29], [-14.786, 5.723, 20.716], [-14.786, 2.888, 20.715], [-12.282, 4.307, 20.711], [-9.777, 5.723, 20.709], [-12.282, 1.472, 20.71], [-9.777, 2.888, 20.706], [-7.273, 4.304, 20.71], [-4.768, 5.721, 20.717], [-7.273, 1.469, 20.71], [-4.768, 2.886, 20.715], [-2.261, 4.303, 20.724], [-19.801, 5.719, 20.727], [-2.262, 1.468, 20.722], [-19.802, 2.884, 20.729], [-17.293, 4.303, 20.724], [-17.293, 1.468, 20.723], [-13.12, 5.725, 22.124], [-13.12, 2.89, 22.124], [-10.616, 4.307, 22.121], [-8.111, 5.724, 22.122], [-10.615, 1.472, 22.121], [-8.111, 2.888, 22.121], [-5.606, 4.305, 22.126], [-3.1, 5.723, 22.132], [-5.606, 1.47, 22.126], [-3.1, 2.887, 22.131], [-0.593, 4.304, 22.136], [-18.134, 5.722, 22.135], [-0.593, 1.469, 22.136], [-18.134, 2.887, 22.135], [-15.626, 4.306, 22.13], [-15.626, 1.471, 22.13], [-14.777, 5.724, 22.908], [-14.777, 2.888, 22.908], [-12.271, 4.307, 22.904], [-9.767, 5.724, 22.902], [-12.272, 1.472, 22.904], [-9.767, 2.889, 22.901], [-7.262, 4.306, 22.904], [-4.757, 5.723, 22.909], [-7.262, 1.471, 22.903], [-4.757, 2.888, 22.908], [-2.25, 4.305, 22.914], [-19.791, 5.722, 22.916], [-2.25, 1.47, 22.913], [-19.791, 2.887, 22.917], [-17.283, 4.305, 22.914], [-17.283, 1.47, 22.914], [-13.112, 5.725, 24.32], [-13.112, 2.89, 24.32], [-10.608, 4.308, 24.317], [-8.104, 5.725, 24.318], [-10.608, 1.472, 24.317], [-8.104, 2.89, 24.318], [-5.599, 4.307, 24.321], [-3.093, 5.724, 24.325], [-5.599, 1.472, 24.321], [-3.093, 2.889, 24.325], [-0.585, 4.306, 24.328], [-18.125, 5.723, 24.327], [-0.585, 1.47, 24.328], [-18.125, 2.888, 24.328], [-15.618, 4.307, 24.324], [-15.618, 1.471, 24.324], [-14.781, 5.727, 25.741], [-14.781, 2.892, 25.741], [-12.276, 4.31, 25.738], [-9.771, 5.729, 25.737], [-12.276, 1.475, 25.738], [-9.771, 2.893, 25.737], [-7.266, 4.311, 25.738], [-4.761, 5.728, 25.74], [-7.266, 1.476, 25.738], [-4.761, 2.893, 25.74], [-2.254, 4.309, 25.743], [-19.794, 5.726, 25.744], [-2.254, 1.474, 25.743], [-19.794, 2.891, 25.744], [-17.287, 4.309, 25.744], [-17.286, 1.474, 25.744], [-13.117, 5.728, 27.16], [-13.116, 2.892, 27.16], [-10.611, 4.311, 27.158], [-8.106, 5.73, 27.158], [-10.611, 1.476, 27.158], [-8.106, 2.894, 27.158], [-5.6, 4.312, 27.16], [-3.094, 5.728, 27.162], [-5.6, 1.476, 27.16], [-3.093, 2.893, 27.162], [-0.586, 4.309, 27.163], [-18.128, 5.727, 27.164], [-0.586, 1.474, 27.163], [-18.128, 2.891, 27.164], [-15.622, 4.309, 27.163], [-15.622, 1.474, 27.163], [-14.783, 5.728, 28.576], [-14.783, 2.892, 28.576], [-12.277, 4.311, 28.574], [-9.772, 5.73, 28.572], [-12.277, 1.476, 28.574], [-9.772, 2.895, 28.572], [-7.266, 4.313, 28.572], [-4.76, 5.73, 28.575], [-7.266, 1.478, 28.572], [-4.759, 2.895, 28.574], [-2.253, 4.311, 28.574], [-19.794, 5.727, 28.575], [-2.253, 1.475, 28.574], [-19.794, 2.892, 28.576], [-17.288, 4.309, 28.577], [-17.288, 1.474, 28.577], [-13.125, 5.728, 29.355], [-13.126, 2.893, 29.355], [-10.62, 4.313, 29.353], [-8.114, 5.731, 29.352], [-10.62, 1.478, 29.353], [-8.114, 2.896, 29.352], [-5.608, 4.313, 29.354], [-3.101, 5.728, 29.355], [-5.608, 1.478, 29.354], [-3.101, 2.893, 29.355], [-0.594, 4.309, 29.356], [-18.136, 5.727, 29.357], [-0.594, 1.475, 29.356], [-18.136, 2.891, 29.358], [-15.63, 4.309, 29.357], [-15.631, 1.474, 29.357], [-14.791, 5.726, 30.77], [-14.791, 2.89, 30.769], [-12.287, 4.31, 30.767], [-9.78, 5.731, 30.765], [-12.286, 1.474, 30.766], [-9.781, 2.896, 30.764], [-7.274, 4.314, 30.764], [-4.768, 5.731, 30.768], [-7.274, 1.479, 30.763], [-4.767, 2.896, 30.767], [-2.261, 4.31, 30.765], [-19.802, 5.726, 30.766], [-2.261, 1.474, 30.765], [-19.802, 2.891, 30.766], [-17.296, 4.308, 30.768], [-17.296, 1.473, 30.771], [-13.124, 5.727, 32.194], [-13.124, 2.892, 32.195], [-10.619, 4.318, 32.189], [-8.109, 5.737, 32.187], [-10.618, 1.482, 32.188], [-8.11, 2.902, 32.187], [-5.6, 4.32, 32.192], [-3.098, 5.728, 32.191], [-5.602, 1.485, 32.192], [-3.095, 2.895, 32.19], [-0.589, 4.312, 32.191], [-18.13, 5.727, 32.193], [-0.586, 1.476, 32.189], [-18.129, 2.891, 32.196], [-15.625, 4.31, 32.196], [-15.627, 1.474, 32.199], [-14.789, 5.726, 33.618], [-14.791, 2.887, 33.618], [-12.285, 4.308, 33.614], [-9.78, 5.738, 33.608], [-12.286, 1.47, 33.609], [-9.782, 2.903, 33.606], [-7.269, 4.322, 33.607], [-4.767, 5.738, 33.618], [-7.272, 1.485, 33.606], [-4.762, 2.904, 33.615], [-2.259, 4.309, 33.607], [-19.8, 5.726, 33.606], [-2.255, 1.469, 33.602], [-19.798, 2.892, 33.612], [-17.291, 4.308, 33.613], [-17.294, 1.467, 33.622]]}, "structure_relaxed_in_r2scan": {"lattice_angstrom": [[0.0, 5.671, 0.0], [-20.049, 0.0, 0.0], [4.059, -1.285, 51.381]], "species": ["B", "B", "B", "B", "B", "B", "B", "B", "B", "B", "B", "B", "B", "B", "B", "B", "B", "B", "B", "B", "B", "B", "B", "B", "B", "B", "B", "B", "B", "B", "B", "B", "Ru", "Ru", "Ru", "Ru", "Ru", "Ru", "Ru", "Ru", "Ru", "Ru", "Ru", "Ru", "Ru", "Ru", "Ru", "Ru", "As", "As", "As", "Ga", "Ga", "As", "Ga", "Ga", "As", "Ga", "As", "As", "As", "Ga", "As", "As", "As", "Ga", "Ga", "Ga", "Ga", "Ga", "Ga", "Ga", "Ga", "Ga", "As", "As", "As", "As", "As", "Ga", "As", "Ga", "As", "Ga", "As", "Ga", "As", "Ga", "As", "Ga", "As", "Ga", "As", "Ga", "As", "Ga", "As", "Ga", "As", "Ga", "As", "Ga", "As", "Ga", "As", "Ga", "As", "Ga", "As", "Ga", "As", "Ga", "As", "Ga", "As", "Ga", "As", "Ga", "As", "Ga", "As", "Ga", "As", "Ga", "As", "Ga", "As", "Ga", "As", "Ga", "As", "Ga", "As", "Ga", "As", "Ga", "As", "Ga", "As", "Ga", "As", "Ga", "As", "Ga", "As", "Ga", "As", "Ga", "As", "As", "As", "As", "As", "As", "Ga", "Ga", "Ga", "Ga", "Ga", "Ga", "Ga", "Ga", "As", "As", "Ga", "As", "Ga", "As", "As", "As", "As", "Ga", "Ga", "Ga", "Ga", "As", "Ga", "Ga", "As", "As", "Ru", "Ru", "Ru", "Ru", "Ru", "Ru", "Ru", "Ru", "Ru", "Ru", "Ru", "Ru", "Ru", "Ru", "Ru", "Ru", "B", "B", "B", "B", "B", "B", "B", "B", "B", "B", "B", "B", "B", "B", "B", "B", "B", "B", "B", "B", "B", "B", "B", "B", "B", "B", "B", "B", "B", "B", "B", "B", "Ru", "Ru", "Ru", "Ru", "Ru", "Ru", "Ru", "Ru", "Ru", "Ru", "Ru", "Ru", "Ru", "Ru", "Ru", "Ru", "B", "B", "B", "B", "B", "B", "B", "B", "B", "B", "B", "B", "B", "B", "B", "B", "Ru", "Ru", "Ru", "Ru", "Ru", "Ru", "Ru", "Ru", "Ru", "Ru", "Ru", "Ru", "Ru", "Ru", "Ru", "Ru", "B", "B", "B", "B", "B", "B", "B", "B", "B", "B", "B", "B", "B", "B", "B", "B", "B", "B", "B", "B", "B", "B", "B", "B", "B", "B", "B", "B", "B", "B", "B", "B", "Ru", "Ru", "Ru", "Ru", "Ru", "Ru", "Ru", "Ru", "Ru", "Ru", "Ru", "Ru", "Ru", "Ru", "Ru", "Ru", "B", "B", "B", "B", "B", "B", "B", "B", "B", "B", "B", "B", "B", "B", "B", "B", "Ru", "Ru", "Ru", "Ru", "Ru", "Ru", "Ru", "Ru", "Ru", "Ru", "Ru", "Ru", "Ru", "Ru", "Ru", "Ru", "B", "B", "B", "B", "B", "B", "B", "B", "B", "B", "B", "B", "B", "B", "B", "B", "B", "B", "B", "B", "B", "B", "B", "B", "B", "B", "B", "B", "B", "B", "B", "B", "Ru", "Ru", "Ru", "Ru", "Ru", "Ru", "Ru", "Ru", "Ru", "Ru", "Ru", "Ru", "Ru", "Ru", "Ru", "Ru", "B", "B", "B", "B", "B", "B", "B", "B", "B", "B", "B", "B", "B", "B", "B", "B", "Ru", "Ru", "Ru", "Ru", "Ru", "Ru", "Ru", "Ru", "Ru", "Ru", "Ru", "Ru", "Ru", "Ru", "Ru", "Ru"], "cartesian_positions_angstrom": [[-12.178, 4.205, -16.434], [-12.179, 1.364, -16.431], [-2.139, 4.192, -16.449], [-17.197, 4.171, -16.422], [-7.128, 4.178, -16.423], [-9.664, 2.787, -16.416], [-14.701, 2.778, -16.409], [-4.652, 5.634, -16.453], [-14.688, 5.623, -16.387], [-4.654, 2.76, -16.43], [-7.152, 1.349, -16.414], [-17.208, 1.356, -16.404], [-19.702, 5.616, -16.434], [-19.691, 2.762, -16.422], [-2.158, 1.352, -16.456], [-9.656, 5.624, -16.396], [-3.807, 4.204, -15.687], [-16.351, 5.601, -15.629], [-13.833, 4.205, -15.632], [-8.783, 4.194, -15.618], [-11.34, 2.784, -15.64], [-18.855, 4.197, -15.645], [-11.331, 5.628, -15.637], [-6.272, 5.603, -15.638], [-6.306, 2.746, -15.622], [-13.84, 1.371, -15.606], [-1.314, 5.626, -15.656], [-1.31, 2.766, -15.656], [-3.802, 1.36, -15.638], [-8.815, 1.39, -15.593], [-16.351, 2.75, -15.604], [-18.876, 1.328, -15.605], [-2.201, 4.203, -14.321], [-2.137, 1.387, -14.323], [-4.591, 5.562, -14.321], [-19.695, 2.812, -14.285], [-19.76, 5.542, -14.294], [-9.728, 2.843, -14.285], [-4.616, 2.814, -14.28], [-12.123, 1.366, -14.3], [-17.227, 4.162, -14.276], [-14.655, 2.818, -14.276], [-7.102, 4.199, -14.27], [-12.123, 4.216, -14.274], [-7.152, 1.272, -14.251], [-17.221, 1.33, -14.24], [-14.687, 5.612, -14.197], [-9.647, 5.591, -14.191], [-16.464, 5.511, -12.422], [-7.817, 5.487, -12.385], [-13.741, 4.211, -12.334], [-6.231, 2.605, -12.302], [-13.686, 1.517, -12.335], [-3.936, 4.377, -12.266], [-10.628, 1.569, -12.273], [-18.007, 2.691, -12.22], [-10.712, 4.273, -12.274], [-1.884, 2.54, -12.157], [-20.115, 4.345, -12.119], [-2.014, 1.4, -10.012], [-5.975, 1.571, -10.044], [-4.04, 5.648, -10.092], [-18.077, 1.576, -9.992], [-13.939, 1.243, -9.95], [-10.111, 1.325, -9.913], [-20.013, 5.686, -10.017], [-16.103, 5.797, -9.967], [-11.973, 5.398, -9.969], [-7.977, 5.845, -9.936], [-2.016, 2.829, -8.017], [-14.064, 2.8, -8.042], [-5.97, 2.874, -7.986], [-10.01, 2.843, -7.999], [-18.09, 2.886, -7.963], [-3.997, 4.286, -8.031], [-16.066, 4.246, -8.057], [-7.993, 4.258, -8.058], [-0.026, 4.278, -8.01], [-12.042, 4.137, -7.934], [-12.029, 0.0, -6.015], [-14.034, 1.418, -6.015], [-8.019, 0.0, -6.015], [-10.024, 1.418, -6.015], [-4.01, 0.0, -6.015], [-6.015, 1.418, -6.015], [0.0, 0.0, -6.015], [-2.005, 1.418, -6.015], [-16.039, 0.0, -6.015], [-18.044, 1.418, -6.015], [-10.024, 2.835, -4.01], [-12.029, 4.253, -4.01], [-6.015, 2.835, -4.01], [-8.019, 4.253, -4.01], [-2.005, 2.835, -4.01], [-4.01, 4.253, -4.01], [-18.044, 2.835, -4.01], [0.0, 4.253, -4.01], [-14.034, 2.835, -4.01], [-16.039, 4.253, -4.01], [-8.019, 0.0, -2.005], [-10.024, 1.418, -2.005], [-4.01, 0.0, -2.005], [-6.015, 1.418, -2.005], [0.0, 0.0, -2.005], [-2.005, 1.418, -2.005], [-16.039, 0.0, -2.005], [-18.044, 1.418, -2.005], [-12.029, 0.0, -2.005], [-14.034, 1.418, -2.005], [-6.015, 2.835, 0.0], [-8.019, 4.253, 0.0], [-2.005, 2.835, 0.0], [-4.01, 4.253, 0.0], [-18.044, 2.835, 0.0], [0.0, 4.253, 0.0], [-14.034, 2.835, 0.0], [-16.039, 4.253, 0.0], [-10.024, 2.835, 0.0], [-12.029, 4.253, 0.0], [-4.01, 0.0, 2.005], [-6.015, 1.418, 2.005], [0.0, 0.0, 2.005], [-2.005, 1.418, 2.005], [-16.039, 0.0, 2.005], [-18.044, 1.418, 2.005], [-12.029, 0.0, 2.005], [-14.034, 1.418, 2.005], [-8.019, 0.0, 2.005], [-10.024, 1.418, 2.005], [-2.005, 2.835, 4.01], [-4.01, 4.253, 4.01], [-18.044, 2.835, 4.01], [0.0, 4.253, 4.01], [-14.034, 2.835, 4.01], [-16.039, 4.253, 4.01], [-10.024, 2.835, 4.01], [-12.029, 4.253, 4.01], [-6.015, 2.835, 4.01], [-8.019, 4.253, 4.01], [0.0, 0.0, 6.015], [-2.005, 1.418, 6.015], [-16.039, 0.0, 6.015], [-18.044, 1.418, 6.015], [-12.029, 0.0, 6.015], [-14.034, 1.418, 6.015], [-8.019, 0.0, 6.015], [-10.024, 1.418, 6.015], [-4.01, 0.0, 6.015], [-6.015, 1.418, 6.015], [-15.993, 4.224, 7.978], [-4.065, 4.214, 7.998], [0.0, 4.288, 8.046], [-8.029, 4.223, 8.013], [-11.995, 4.215, 8.015], [-18.026, 2.917, 7.952], [-2.03, 2.868, 8.038], [-13.995, 2.819, 8.028], [-6.04, 2.783, 8.035], [-10.021, 2.789, 8.029], [-16.103, 5.678, 9.91], [-19.958, 5.778, 10.002], [-8.049, 5.679, 9.978], [-17.934, 1.562, 9.927], [-2.063, 1.338, 9.971], [-4.032, 5.556, 10.023], [-14.01, 1.287, 9.971], [-12.028, 5.531, 10.074], [-6.018, 1.406, 10.069], [-10.073, 1.413, 10.055], [-8.125, 4.446, 12.122], [-16.746, 4.831, 12.19], [-17.016, 2.273, 12.167], [-6.284, 2.623, 12.218], [-9.935, 2.608, 12.222], [-19.809, 5.542, 12.372], [-3.942, 4.44, 12.338], [-2.362, 1.627, 12.378], [-14.058, 1.69, 12.344], [-19.869, 2.903, 12.373], [-12.281, 4.491, 12.372], [-15.642, 1.52, 14.302], [-18.014, 5.725, 14.289], [-0.575, 1.48, 14.299], [-3.15, 3.0, 14.312], [-13.103, 2.97, 14.295], [-3.153, 5.726, 14.306], [-13.135, 5.771, 14.312], [-10.677, 4.354, 14.331], [-15.68, 4.372, 14.352], [-8.116, 2.929, 14.337], [-5.54, 4.338, 14.337], [-10.575, 1.542, 14.349], [-8.125, 5.691, 14.327], [-0.574, 4.271, 14.369], [-18.184, 2.927, 14.344], [-5.7, 1.535, 14.369], [-7.307, 1.478, 15.683], [-14.779, 2.941, 15.658], [-14.786, 5.766, 15.676], [-2.271, 1.5, 15.652], [-12.27, 1.523, 15.654], [-9.778, 5.762, 15.673], [-9.784, 2.929, 15.69], [-19.774, 5.731, 15.661], [-17.29, 1.502, 15.677], [-2.246, 4.357, 15.684], [-4.777, 2.902, 15.688], [-7.242, 4.344, 15.682], [-4.774, 5.793, 15.687], [-17.289, 4.312, 15.7], [-12.28, 4.366, 15.698], [-19.808, 2.892, 15.714], [-10.629, 1.498, 16.477], [-8.121, 2.918, 16.468], [-5.633, 1.494, 16.491], [-15.626, 1.51, 16.468], [-8.131, 5.75, 16.473], [-18.128, 5.754, 16.458], [-13.127, 2.92, 16.454], [-3.103, 2.919, 16.467], [-13.137, 5.787, 16.467], [-3.109, 5.766, 16.467], [-15.615, 4.336, 16.49], [-10.611, 4.346, 16.472], [-5.608, 4.342, 16.479], [-0.611, 1.47, 16.46], [-0.609, 4.336, 16.494], [-18.134, 2.912, 16.488], [-14.793, 5.76, 17.88], [-14.788, 2.918, 17.875], [-12.29, 4.345, 17.868], [-9.788, 5.756, 17.886], [-12.29, 1.511, 17.88], [-9.789, 2.916, 17.878], [-7.281, 4.336, 17.876], [-4.775, 5.753, 17.885], [-7.286, 1.499, 17.885], [-4.776, 2.916, 17.875], [-2.274, 4.338, 17.883], [-19.802, 5.748, 17.872], [-2.268, 1.499, 17.871], [-19.811, 2.906, 17.878], [-17.297, 4.337, 17.881], [-17.297, 1.497, 17.875], [-13.113, 5.759, 19.298], [-13.111, 2.922, 19.298], [-10.611, 4.335, 19.301], [-8.108, 5.75, 19.308], [-10.612, 1.5, 19.306], [-8.108, 2.918, 19.305], [-5.601, 4.333, 19.306], [-3.095, 5.752, 19.302], [-5.604, 1.496, 19.303], [-3.093, 2.916, 19.3], [-0.588, 4.331, 19.292], [-18.125, 5.75, 19.299], [-0.588, 1.491, 19.293], [-18.126, 2.916, 19.294], [-15.616, 4.334, 19.298], [-15.619, 1.502, 19.301], [-14.792, 5.752, 20.707], [-14.793, 2.917, 20.706], [-12.289, 4.336, 20.707], [-9.785, 5.752, 20.713], [-12.288, 1.501, 20.71], [-9.785, 2.917, 20.711], [-7.28, 4.332, 20.711], [-4.774, 5.75, 20.711], [-7.28, 1.497, 20.713], [-4.773, 2.913, 20.708], [-2.266, 4.332, 20.709], [-19.807, 5.747, 20.704], [-2.266, 1.496, 20.706], [-19.808, 2.911, 20.705], [-17.3, 4.332, 20.706], [-17.301, 1.497, 20.704], [-13.125, 5.752, 22.115], [-13.125, 2.916, 22.115], [-10.62, 4.333, 22.119], [-8.115, 5.749, 22.119], [-10.62, 1.498, 22.119], [-8.115, 2.914, 22.12], [-5.609, 4.331, 22.118], [-3.103, 5.748, 22.115], [-5.61, 1.496, 22.118], [-3.102, 2.913, 22.114], [-0.596, 4.329, 22.112], [-18.137, 5.748, 22.11], [-0.595, 1.494, 22.111], [-18.138, 2.913, 22.11], [-15.631, 4.332, 22.112], [-15.631, 1.497, 22.112], [-14.787, 5.749, 22.89], [-14.787, 2.914, 22.89], [-12.281, 4.332, 22.893], [-9.776, 5.749, 22.897], [-12.281, 1.497, 22.894], [-9.776, 2.914, 22.896], [-7.271, 4.331, 22.896], [-4.766, 5.748, 22.894], [-7.271, 1.496, 22.896], [-4.765, 2.913, 22.893], [-2.258, 4.33, 22.892], [-19.8, 5.746, 22.889], [-2.258, 1.495, 22.891], [-19.8, 2.911, 22.889], [-17.293, 4.33, 22.889], [-17.293, 1.495, 22.888], [-13.117, 5.748, 24.303], [-13.117, 2.913, 24.303], [-10.611, 4.331, 24.307], [-8.106, 5.748, 24.308], [-10.612, 1.496, 24.307], [-8.106, 2.913, 24.308], [-5.601, 4.33, 24.307], [-3.095, 5.747, 24.303], [-5.601, 1.494, 24.307], [-3.095, 2.912, 24.303], [-0.588, 4.328, 24.299], [-18.129, 5.746, 24.297], [-0.588, 1.493, 24.299], [-18.129, 2.911, 24.298], [-15.623, 4.33, 24.3], [-15.623, 1.494, 24.3], [-14.796, 5.746, 25.714], [-14.796, 2.91, 25.714], [-12.29, 4.329, 25.718], [-9.785, 5.747, 25.723], [-12.29, 1.494, 25.719], [-9.784, 2.912, 25.722], [-7.279, 4.33, 25.722], [-4.775, 5.747, 25.72], [-7.28, 1.494, 25.722], [-4.775, 2.912, 25.719], [-2.269, 4.328, 25.715], [-19.81, 5.745, 25.711], [-2.268, 1.493, 25.715], [-19.809, 2.91, 25.711], [-17.303, 4.328, 25.711], [-17.302, 1.492, 25.711], [-13.117, 5.745, 27.132], [-13.116, 2.91, 27.132], [-10.61, 4.328, 27.137], [-8.104, 5.747, 27.139], [-10.61, 1.493, 27.136], [-8.104, 2.911, 27.139], [-5.6, 4.329, 27.138], [-3.096, 5.746, 27.132], [-5.6, 1.494, 27.138], [-3.096, 2.91, 27.132], [-0.589, 4.327, 27.126], [-18.13, 5.744, 27.124], [-0.589, 1.492, 27.126], [-18.129, 2.909, 27.124], [-15.622, 4.327, 27.127], [-15.622, 1.492, 27.127], [-14.786, 5.743, 28.539], [-14.786, 2.909, 28.539], [-12.281, 4.326, 28.543], [-9.775, 5.746, 28.547], [-12.28, 1.491, 28.543], [-9.775, 2.91, 28.546], [-7.27, 4.329, 28.548], [-4.765, 5.747, 28.548], [-7.27, 1.494, 28.548], [-4.764, 2.911, 28.548], [-2.259, 4.327, 28.539], [-19.8, 5.744, 28.531], [-2.259, 1.492, 28.539], [-19.8, 2.909, 28.534], [-17.293, 4.326, 28.533], [-17.293, 1.49, 28.534], [-13.124, 5.743, 29.32], [-13.124, 2.908, 29.321], [-10.619, 4.328, 29.325], [-8.114, 5.747, 29.328], [-10.619, 1.493, 29.325], [-8.113, 2.912, 29.328], [-5.609, 4.329, 29.328], [-3.104, 5.744, 29.32], [-5.609, 1.494, 29.328], [-3.103, 2.909, 29.321], [-0.597, 4.326, 29.312], [-18.138, 5.743, 29.309], [-0.597, 1.491, 29.312], [-18.138, 2.908, 29.31], [-15.63, 4.326, 29.315], [-15.63, 1.49, 29.315], [-14.792, 5.742, 30.722], [-14.793, 2.907, 30.722], [-12.288, 4.325, 30.729], [-9.784, 5.746, 30.733], [-12.289, 1.489, 30.728], [-9.784, 2.911, 30.731], [-7.278, 4.33, 30.734], [-4.772, 5.748, 30.734], [-7.278, 1.495, 30.733], [-4.77, 2.911, 30.734], [-2.267, 4.326, 30.722], [-19.808, 5.743, 30.711], [-2.267, 1.489, 30.723], [-19.808, 2.908, 30.715], [-17.301, 4.324, 30.713], [-17.3, 1.489, 30.715], [-13.117, 5.738, 32.141], [-13.115, 2.906, 32.141], [-10.617, 4.328, 32.147], [-8.107, 5.748, 32.147], [-10.612, 1.493, 32.145], [-8.112, 2.914, 32.146], [-5.593, 4.332, 32.144], [-3.094, 5.741, 32.135], [-5.593, 1.498, 32.15], [-3.088, 2.905, 32.135], [-0.586, 4.328, 32.121], [-18.128, 5.74, 32.11], [-0.586, 1.491, 32.117], [-18.127, 2.904, 32.117], [-15.621, 4.325, 32.124], [-15.619, 1.487, 32.124], [-14.798, 5.74, 33.552], [-14.8, 2.904, 33.552], [-12.295, 4.323, 33.568], [-9.792, 5.746, 33.567], [-12.297, 1.483, 33.56], [-9.796, 2.915, 33.562], [-7.272, 4.333, 33.561], [-4.768, 5.751, 33.574], [-7.276, 1.497, 33.557], [-4.762, 2.918, 33.574], [-2.264, 4.323, 33.546], [-19.804, 5.747, 33.527], [-2.262, 1.482, 33.552], [-19.808, 2.908, 33.54], [-17.301, 4.324, 33.531], [-17.301, 1.482, 33.541]]}}], "notes_on_the_results": {"notes": ["the search could add or remove atoms at the chemical potentials given, as if from a reservoir, and the interface energy includes what that gained; had the two crystals been their only source, with pure elements left over, the same cells would give 1.48 J/m², or less if those elements reacted in turn", "the calculated gap is 0.2 to 0.4 eV narrower than the measured one"]}, "run_times": ["structure search with the learned potential PET-MAD, 3 runs (280 to 436 atoms): 1,695 to 1,864 s each on 16 vCPUs (AMD EPYC, Intel Xeon).", "r²SCAN relaxation in our DFT code (436 atoms): 1,818 s on 60 vCPUs (AMD EPYC).", "r²SCAN single point in our DFT code (436 atoms): 5,133 s on 60 vCPUs (AMD EPYC)."]}